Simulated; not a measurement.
{"step": "Ir(acac)3* → Ir(acac)2* + acac*", "covered_by": "CH3*, 6 in the cell, or 3.7 a nm²", "abbreviations": {"acac": "acetylacetonate, C5H7O2"}, "face": "Ir(111)", "about": "Part of a network of reactions for the thermal atomic layer deposition of Ir on itself. The slab was cut from the crystal at rev-vdW-DF2's lattice (a = 3.859 Å), and is 11.1 Å thick, with its lowest 67% of atoms held. In rev-vdW-DF2's tests of this slab with Cl, CO and an adatom, a finer k-mesh than the energies' moved an energy of adsorption by up to 0.02 eV (1.0%), a wider cell (where the site was the same) by 0.05 eV (2.3%), and more held layers by 0.06 eV (2.9%), where the percentages are of those energies' mean size.", "method": "Plane-wave PAW DFT in our DFT code. rev-vdW-DF2 made the structures and vibrations, from starts that learned potentials proposed, and r²SCAN+rVV10, optB88-vdW and RPBE are single points on those structures. optB88-vdW is close kin to rev-vdW-DF2, so their agreement shows little. RPBE has no dispersion, so it binds large fragments too weakly, to the slab and to each other. A star marks what is adsorbed. Energies are electronic, with no zero-point energy unless they say so. PET-MAD ran with D3 dispersion. The slab is Ir150, with its lowest 100 atoms held, in a cell of 1.61 nm² by 32.5 Å, with a dipole correction. Its k-mesh is 2×2 shifted for structures and 3×3 shifted for energies, which are extrapolated from a Gaussian smearing of 0.2 eV. Each energy had a search for lower electronic states. rev-vdW-DF2's also tested for a magnet, and the other methods have spin only where it found one. In a bond or a structure the slab's atoms are marked (s) and the layer's (l), and z is from the slab's highest atom under the layer alone. Atoms count as bonded within 1.22 times the sum of their covalent radii plus 0.1 Å, and hollows of different stacking aren't told apart. Wavenumbers are with the slab held still, so by the reduced mass the stretch of a bond to one of its atoms is too low, by up to about half where that atom is much the lighter. The layer is held still too, so the stretch of a heavy atom's bond to one of its light atoms can be several times too low. The layer's copies are spectators, and whatever the equation names is added to them. Every structure has that same count, which stay whole on the slab but are arranged anew, and its energy is taken against the layer alone, as its own search arranged it, which needn't be the lowest way. What is added can squeeze the spectators into the rest of a small cell, which can cost more than on a wide face at this coverage. Only a metal atom that is added, bare or in a complex, may bond to spectators, and not if one of its ligands is their like. Any other bond to one counts as another species, and so as another step. Whether such a layer would form, or last at a process's temperature, isn't tested here. Each reactant and product is at its lowest found, in a cell of its own with the whole layer. But Ir(acac)3* was sought by landing the free molecule, so a lower form may lie behind a barrier. A path may pass through such a form, and the values still count from the given one.", "the_layer_alone_in_rev-vdW-DF2": {"copies_by_their_bonds": {"C to 1 Ir": 6}}, "search": "The learned potential PET-MAD began 32 scans, tried tops in 48 further arrangements of the spectators, and refined the lowest. A further search put DFT's top on the clean face among the spectators. DFT tried only the lowest few paths, and a lower one may exist. Moves between sites, of the spectators too, are taken to be faster than the step.", "known_errors": ["Against 15 barriers of small molecules on Ru, Rh, Ir and NiAl, derived from measurements (three are those of functionals that match molecular beams, one of them RPBE), the mean absolute error was 0.41 eV (46% of the mean size) in rev-vdW-DF2, 0.50 (55%) in r²SCAN+rVV10, 0.35 (39%) in optB88-vdW and 0.16 (18%) in RPBE. On average rev-vdW-DF2 put the 7 from the gas 0.56 eV (77%) too low, the 5 splittings on the surface 0.29 eV (31%) too low and the 3 recombinations 0.28 eV (22%) too high. In rev-vdW-DF2, 29 differences between them of over 0.2 eV (0.87 on average) were 58% off, and 86% had the right sign. So rev-vdW-DF2 missed our pass mark (0.2 eV and 25%, with differences under 50% off and 85% right in sign). RPBE met it. Trends between faces are barely tested. No measured case had a halogen, a precursor or a large ligand, or was on Mo or a silicide.", "In all 26 whole reactions that were checked against tabulated enthalpies (of metal halides, carbonyls and RuO₄), all four methods put the way from the gaseous precursor to the film too far uphill, by a mean 1.6 to 1.9 eV a molecule (47% to 57% of the mean size). Their spread doesn't show this error, and how it's shared among the steps is unknown.", "That check is of clean faces. Among spectators only two values were checked, water's binding among O on Ru and CO's barrier to burning among O on Rh (with 0.44 of a layer, against the measured 0.5), and the mean absolute error was 0.18 eV (20% of the mean size) in rev-vdW-DF2, 0.33 (37%) in r²SCAN+rVV10, 0.18 (21%) in optB88-vdW and 0.27 (30%) in RPBE. These are too few for a pass.", "A lower arrangement may exist. A fragment that is no step's reactant has seldom had such a start.", "Of 161 random states and tops on covered faces, a search twice as long from another seed found one lower by over 0.1 eV for 29 (18%), by 1.12 eV at most, and only a higher one for 25. It found one for 1 of the 2 that had none.", "In 14 random cases with no spin in the narrower cells, VASP's r²SCAN+rVV10 gave the saddles' heights over their two ends within 0.008 eV of this program's on average (1.0% of their mean size), and 0.04 eV at worst."], "outcome": "The top is a saddle that was converged on DFT's forces, with a negative curvature along its mode. DFT relaxations from its two sides gave the structures before and after it. Those could stop at 0.05 eV/Å, so either may be a shelf and no true minimum. It's the highest point of a path of several stages, not all of which DFT followed. The reactants are still whole on both sides of this saddle, so it only changes how they're bound. ", "top_above_the_reactants_eV": {"covered": {"rev-vdW-DF2": 1.44, "r²SCAN+rVV10": 1.46, "optB88-vdW": 1.43, "RPBE": 1.76, "range": "0.33 eV, 22% of their mean size (0.03 eV without RPBE)"}, "clean": {"rev-vdW-DF2": 1.4, "r²SCAN+rVV10": 1.53, "optB88-vdW": 1.24, "RPBE": 1.28}}, "top_above_the_free_molecule_eV": {"covered": {"r²SCAN+rVV10": -0.9, "optB88-vdW": -0.1, "RPBE": 4.95, "signs": "differ, but only by RPBE's"}, "clean": {"rev-vdW-DF2": -0.82, "r²SCAN+rVV10": -1.52, "optB88-vdW": -0.98, "RPBE": 2.8}}, "rise_of_the_top_from_the_clean_face_eV": {"r²SCAN+rVV10": 0.62, "optB88-vdW": 0.87, "RPBE": 2.15, "signs": "agree"}, "rates": {"about": "By transition-state theory, at kT/h over the highest in free energy of the top and the two sides, with no tunnelling, diffusion or count of equivalent paths. Where two fragments meet, a constant is per site, and is to be multiplied by both coverages. The adsorbate's atoms vibrate harmonically on a rigid slab, with imaginary modes and those under 50 cm⁻¹ raised to that, which understates the entropy of what is loosely bound. They leave out the layer's own vibrations and the entropy of its arrangements. The products apart have no energy here, so no rise to them is counted.", "°C": [200, 300, 400], "forward": {"rev-vdW-DF2_zero_point_change_to_the_top_eV": -0.01, "rev-vdW-DF2_prefactor_over_the_top_at_300_°C_per_s": "2.1e+13", "log10_rate_constant_per_s": {"rev-vdW-DF2": [-1.9, 0.8, 2.7], "r²SCAN+rVV10": [-2.2, 0.6, 2.5], "optB88-vdW": [-1.9, 0.8, 2.8], "RPBE": [-5.3, -2.0, 0.3], "range": [3.4, 2.8, 2.5], "range_without_RPBE": [0.3, 0.2, 0.3]}}, "from_the_gas": {"about": "Of an ideal gas that is trapped at every collision, and then either leaves or takes this step, on 15 sites a nm². It assumes a free way to where the path begins, which may be a ready hole in the layer, so the real chance may be orders of magnitude lower.", "collisions_per_site_and_s_at_10_Pa": [3600.0, 3300.0, 3100.0], "log10_chance_per_collision_if_the_way_in_is_free": {"rev-vdW-DF2": [-9.2, -9.3, -9.4], "r²SCAN+rVV10": [-0.4, -1.9, -3.1], "optB88-vdW": [-8.7, -8.9, -9.0], "RPBE": [-62.5, -53.4, -46.9], "range": [62.1, 51.5, 43.8], "range_without_RPBE": [8.8, 7.4, 6.3]}}}, "in_rev-vdW-DF2": {"apart": {"Ir(acac)3*": "C to 1 Ir (×4); O to 1 Ir (×2)"}, "along_the_path": {"before": {"eV_against_the_top_on_the_structures_mesh": -0.65, "parting_Ir1–O35_Å": 2.03, "bonded": "C to 1 Ir (×4); O to 1 Ir (×2)"}, "top": {"eV_against_the_top_on_the_structures_mesh": 0.0, "parting_Ir1–O35_Å": 2.08, "bonded": "C to 1 Ir (×4); O to 1 Ir (×2)"}, "after": {"eV_against_the_top_on_the_structures_mesh": -1.15, "parting_Ir1–O35_Å": 2.05, "bonded": "Ir to 2 Ir; C to 1 Ir (×3); O to 1 Ir (×2)"}}, "at_the_top": {"bonds_to_the_slab_Å": {"C8–Ir(s)": [2.2], "C10–Ir(s)": [2.17], "O15–Ir(s)": [2.05], "C36–Ir(s)": [2.15], "C38–Ir(s)": [2.23], "O43–Ir(s)": [2.1]}, "own_bonds_Å": {"C2–C6": 1.5, "Ir1–O7": 1.99, "C6–O7": 1.28, "C6–C8": 1.44, "C8–C10": 1.51, "C10–C11": 1.52, "Ir1–O15": 2.04, "C10–O15": 1.45, "C16–C20": 1.51, "Ir1–O21": 2.04, "C20–O21": 1.29, "C20–C22": 1.39, "C22–C24": 1.41, "C24–C25": 1.5, "Ir1–O29": 2.04, "C24–O29": 1.28, "C30–C34": 1.51, "Ir1–O35": 2.08, "C34–O35": 1.27, "C34–C36": 1.47, "C36–C38": 1.5, "C38–C39": 1.51, "C38–O43": 1.35}, "bader_charge_e": -0.54, "bader_charges_e": {"Ir1": 1.32, "C2": 0.02, "C6": 0.74, "O7": -1.05, "C8": -0.1, "C10": 0.35, "C11": 0.02, "O15": -0.93, "C16": 0.03, "C20": 0.71, "O21": -1.02, "C22": -0.05, "C24": 0.75, "C25": 0.02, "O29": -1.05, "C30": 0.01, "C34": 0.81, "O35": -1.1, "C36": -0.1, "C38": 0.5, "C39": 0.04, "O43": -0.94}, "work_function_eV": {"the_layer_alone": 5.16, "with_it": 3.72}, "wavenumbers_cm-1": "106i 38 49 67 70 78 85 95 100 104 113 124 132 136 157 160 166 173 190 200 204 220 226 240 246 256 261 263 274 289 293 304 309 344 349 389 411 428 434 445 449 481 494 534 539 554 580 612 622 637 641 646 678 703 771 774 822 849 850 916 926 927 938 946 959 972 981 994 998 1003 1005 1011 1014 1015 1018 1048 1110 1142 1155 1183 1193 1206 1258 1325 1333 1335 1337 1341 1344 1349 1371 1392 1393 1394 1411 1414 1415 1416 1419 1420 1425 1426 1430 1448 1465 1488 1511 1532 2917 2920 2923 2948 2948 2956 2979 2980 2994 3006 3009 3009 3013 3018 3041 3049 3051 3052 3061 3094 3108", "to_the_nearest_spectators_Å": ["H41–H(l) 1.94", "H3–H(l) 2.11", "H13–H(l) 2.21"], "structure_Å": "Ir1 0.00 0.00 2.68; C2 1.57 -3.91 3.26; H3 1.43 -4.86 2.74; H4 1.31 -4.04 4.32; H5 2.63 -3.62 3.21; C6 0.69 -2.83 2.69; O7 1.10 -1.64 2.94; C8 -0.53 -3.21 2.03; H9 -0.76 -4.26 2.25; C10 -1.81 -2.40 1.96; C11 -2.79 -2.55 3.11; H12 -2.30 -2.23 4.05; H13 -3.65 -1.89 2.94; H14 -3.14 -3.58 3.23; O15 -1.57 -0.98 1.83; C16 -1.04 -0.82 6.78; H17 -0.49 -0.73 7.73; H18 -1.97 -0.23 6.85; H19 -1.33 -1.87 6.62; C20 -0.22 -0.34 5.61; O21 -0.82 -0.49 4.48; C22 1.05 0.19 5.81; H23 1.43 0.20 6.83; C24 1.91 0.71 4.82; C25 3.30 1.15 5.19; H26 4.01 0.39 4.84; H27 3.55 2.09 4.68; H28 3.41 1.27 6.27; O29 1.63 0.84 3.57; C30 -2.84 3.34 3.22; H31 -3.61 2.55 3.16; H32 -2.67 3.58 4.28; H33 -3.19 4.25 2.71; C34 -1.54 2.84 2.64; O35 -1.30 1.62 2.85; C36 -0.67 3.86 2.02; H37 -0.93 4.85 2.41; C38 0.80 3.62 2.04; C39 1.48 4.04 3.33; H40 0.98 3.49 4.15; H41 2.54 3.77 3.33; H42 1.37 5.11 3.51; O43 1.16 2.36 1.67; Ir(s) 0.26 -3.14 -0.02; Ir(s) -2.49 -3.02 0.00; Ir(s) -1.15 -0.70 -0.16; Ir(s) -1.15 3.99 -0.07; Ir(s) 1.60 4.05 0.01; Ir(s) 0.26 1.58 -0.05; H(l) 3.49 5.10 2.29; H(l) 1.37 -6.92 2.32; H(l) -5.78 -1.70 2.39"}}, "notes": ["On the clean face, the reactants are still whole on both sides of the saddle, so it only changes how they're bound.", "In RPBE the reactant lies above the free molecule at this structure, so barriers and rates from that state mean little there."], "doubts": ["The barrier to getting through the layer from the gas has no estimate here, and may be what limits this step."], "run_times": ["a search for a fragment's layers with the learned potential PET-MAD (250 atoms): 11,348 s on 16 vCPUs (AMD EPYC).", "anneals by molecular dynamics, and relaxations with a learned potential, and not DFT (174 atoms): 118 s on one shared H100.", "relaxations with a learned potential, and not DFT (174 atoms): 2 s on one shared H100.", "rev-vdW-DF2 relaxation of a slab in our DFT code, 4 runs (174 atoms): 318 to 416 s each on 16 vCPUs (AMD EPYC, Intel Xeon).", "a run of our DFT code that needed more memory, 2 runs (174 atoms): 297 to 578 s each on 16 vCPUs (AMD EPYC, Intel Xeon).", "rev-vdW-DF2 single point on a slab in our DFT code, with a search for lower electronic states, 3 runs (174 to 217 atoms): 925 to 3,170 s each on 32 vCPUs (AMD EPYC, Intel Xeon).", "a search for a fragment's poses with the learned potential PET-MAD (193 atoms): 1,381 s on 16 vCPUs (AMD EPYC).", "a search for a step's saddles with the learned potential PET-MAD, 3 runs (193 to 217 atoms): 2,755 to 7,979 s each on 16 vCPUs (AMD EPYC).", "a search for a fragment's poses among spectators with the learned potential PET-MAD (217 atoms): 1,542 s on 16 vCPUs (AMD EPYC).", "rev-vdW-DF2 search for a saddle and its ends in our DFT code, with the learned potential PET-MAD choosing the steps (217 atoms): 22,274 s on 16 vCPUs (AMD EPYC).", "r²SCAN+rVV10 single point on a slab in our DFT code, with a search for lower electronic states (174 atoms): 799 s on 16 vCPUs (AMD EPYC).", "optB88-vdW single point on a slab in our DFT code, with a search for lower electronic states (174 atoms): 367 s on 16 vCPUs (Intel Xeon).", "RPBE single point on a slab in our DFT code, with a search for lower electronic states (174 atoms): 258 s on 16 vCPUs (Intel Xeon).", "rev-vdW-DF2 single point on a slab in our DFT code, with a search for lower electronic states (174 atoms): 298 s on 16 vCPUs (Intel Xeon).", "r²SCAN+rVV10 single point on a slab in our DFT code, with a search for lower electronic states (217 atoms): 611 s on 32 vCPUs (AMD EPYC).", "optB88-vdW single point on a slab in our DFT code, with a search for lower electronic states (217 atoms): 167 s on 32 vCPUs (AMD EPYC).", "RPBE single point on a slab in our DFT code, with a search for lower electronic states (217 atoms): 108 s on 32 vCPUs (AMD EPYC).", "rev-vdW-DF2 force constants of an adsorbate by finite differences in our DFT code, 8 runs (217 atoms): 2,281 to 4,190 s each on 16 vCPUs (AMD EPYC, Intel Xeon)."]}